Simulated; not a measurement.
{"formula": "TlBe2VF8", "space_group": "R-3", "property": "orbital make-up of the electronic states", "method": {"name": "r²SCAN+U (U = 1 eV on V), with Löwdin's projections of the states", "program": "our DFT code", "known_error": "In our tests on eleven compounds of Cr to Ni, VASP's U, which acts on other orbitals than our DFT code's, gave the d states 1 to 9 points more of the valence edge, in one made the lowest empty state another band's, and moved the d states' centre up by up to 0.4 eV and the anion's p down by up to 0.6 in the five where those were compared, while another choice of orbitals often changes a share by 10 to 60% of itself."}, "notes": ["Our DFT code projects the states on free atoms' orbitals, made orthogonal by Löwdin's method, and our own script averages over energy, so counts and shares are approximate.", "A shell's centre is the mean energy of the middle 80% of its filled states, over all its element's atoms, and its marks are the means around their 10% and 90% points. Its count includes its share of the bonds, so a formally empty shell has one too.", "What a shell has below the lowest energy that is counted, as in the 2s bands of N, O and F, is left out, so its count can be short.", "Energies are from the valence-band top, and states are counted down to −12 eV, or −17 for Tl 6s. A shell may have gaps between its marks, so its centre is a mean and needn't be a level. Weight in a distant band can pull a mark far out, and the centre too.", "The U lowers the filled states of the shell that it acts on and raises the empty ones, so these figures depend on its size.", "The shares of the highest filled and the lowest empty state are means over any states that are degenerate with them. Those within 0.3 eV can differ, since a flatter band nearby can outweigh that state.", "The rest of the states lies in shells that aren't named, such as most elements' outer s, or in no orbital, as between the atoms. Most metals' empty p shells aren't projected on, so their neighbours' counts and shares take in part of that weight.", "These states are calculated without spin–orbit coupling, which would split Tl 6p.", "The remaining notes are on the crystal's structure and ground state.", "In our tests on five chlorides and bromides, the gap in r²SCAN with a U was up to 1.5 eV too narrow. We have tested no fluoride, whose gap may be several eV too narrow.", "r²SCAN+U can choose the wrong magnetic order, or give one to a crystal that really has none."], "caution": "The crystal's structure or ground state is in some doubt; see the notes after the results.", "structure": {"cell": {"a": 4.817, "c": 24.227}, "sites": [["Tl", "3a", 0, 0, 0], ["Be", "6c", 0, 0, 0.2377], ["V", "3b", 0, 0, 0.5], ["F", "6c", 0, 0, 0.2991], ["F", "18f", 0.0138, 0.3813, 0.8806]], "relaxed_in": "r²SCAN+U (U = 1 eV on V)", "starting_structure": "a calculated one from the Alexandria database"}, "values": {"filled_shells": {"Tl 6s": {"electrons_per_atom": 1.9, "centre_eV": -2.29, "lower_mark_eV": -4.5, "upper_mark_eV": -1.0}, "Tl 6p": {"electrons_per_atom": 0.3, "centre_eV": -3.55, "lower_mark_eV": -5.0, "upper_mark_eV": -2.4}, "V 3d": {"electrons_per_atom": 2.9, "centre_eV": -2.2, "lower_mark_eV": -6.5, "upper_mark_eV": 0.0}, "F 2p": {"electrons_per_atom": 5.6, "centre_eV": -4.43, "lower_mark_eV": -6.5, "upper_mark_eV": -2.8}}, "shares_within_0.3_eV_of_the_valence_band_top_percent": {"V 3d": 82, "F 2p": 16, "the rest": 2}, "shares_within_0.3_eV_of_the_conduction_band_bottom_percent": {"V 3d": 88, "F 2p": 10, "the rest": 1}, "shares_of_the_highest_filled_state_percent": {"V 3d": 79, "F 2p": 19, "the rest": 1}, "shares_of_the_lowest_empty_state_percent": {"V 3d": 89, "F 2p": 9, "the rest": 2}, "other_spins_edge_below_the_valence_band_top_eV": 0.91, "other_spins_edge_above_the_conduction_band_bottom_eV": 1.28, "top_and_bottom_have_opposite_spins": false}, "ground_state": {"method": "r²SCAN+U", "program": "our DFT code", "energy_above_hull_meV_per_atom": 17, "magnetic_order": "ferromagnetic", "kind_of_order_is_decided_in_this_method": false}, "notes_on_the_results": {"notes": ["The remaining notes are on the crystal's structure and ground state.", "The magnetic order is undecided, since the lowest states are too close to rank with confidence.", "The electrons with a U may settle in several states, and this is the lowest that a search found in this cell."]}, "run_times": {"this_property": ["Our DFT code, r²SCAN+U single point with density of states (12 atoms, 6×6×6 k-mesh, 14×14×14 k-mesh for the density of states, spin-polarised): 65 s on 16 vCPUs (Intel Xeon)."]}}